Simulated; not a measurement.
{"formula": "Ba3SeF3", "space_group": "R-3", "property": "electric field gradients and quadrupole couplings", "method": {"name": "r²SCAN+rVV10", "program": "dft", "known_error": "In our tests on 74 crystals, 83 quadrupole couplings of various elements lay typically 10% from the measured ones, and within 25% four times in five, though small ones can be far off."}, "notes": ["The gradients are for atoms at rest. Vzz is the tensor's principal value of largest size. A coupling is the size of eQVzz/h, for the isotope's tabulated quadrupole moment Q (Stone, IAEA, INDC(NDS)-0833, 2021)."], "caution": "The crystal's structure or ground state is in some doubt; see the notes after the results.", "structure": {"cell": {"a": 7.73, "c": 22.329}, "sites": [["Ba", "18f", 0.0003, 0.3293, 0.088], ["Se", "6c", 0, 0, 0.3333], ["F", "18f", 0.0019, 0.6678, 0.4604]], "relaxed_in": "r²SCAN+rVV10", "starting_structure": "a calculated one from the Alexandria database"}, "values": {"sites": {"Ba": {"Vzz_1e21_V_per_m2": 4.97, "asymmetry": 0.52, "Vzz_axis": "towards a neighbouring F", "isotope": "137Ba", "quadrupole_coupling_size_MHz": 28.3, "highest_NQR_line_MHz": 14.8}, "Se": {"Vzz_1e21_V_per_m2": 2.0, "asymmetry": 0.0}, "F": {"Vzz_1e21_V_per_m2": -0.73, "asymmetry": 0.14}}}, "ground_state": {"method": "r²SCAN+rVV10", "program": "dft", "energy_above_hull_meV_per_atom": 65, "magnetic_order": "none"}, "notes_on_the_results": {"notes": ["The remaining notes are on the crystal's structure and ground state.", "In r²SCAN+rVV10, a gap as narrow as this crystal's is often half the real one, or less."]}, "run_times": {"this_property": ["r²SCAN+rVV10 single point with electric field gradients (14 atoms, 100 k-points): 8 s on 16 vCPUs (AMD EPYC)."]}}